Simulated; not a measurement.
{"formula": "Ti4TaRh3", "space_group": "P4/mmm", "property": "orbital make-up of the electronic states", "method": {"name": "r²SCAN, with Löwdin's projections of the states", "program": "our DFT code", "known_error": "In our tests on 61 crystals, our DFT code and VASP agreed within 0.05 eV on a centre and 1 point on a share nine times in ten, but another choice of orbitals often changes a share by 10 to 60% of itself, and typically moves a centre by 0.1 eV, or by 0.3 for an early metal's d and 0.7 for a metal's p."}, "notes": ["Our DFT code projects the states on free atoms' orbitals, made orthogonal by Löwdin's method, and our own script averages over energy, so counts and shares are approximate.", "A shell's centre is the mean energy of the middle 80% of its filled states, over all its element's atoms, and its marks are the means around their 10% and 90% points. Its count includes its share of the bonds, so a formally empty shell has one too.", "Energies are from the Fermi level, and states are counted down to −12 eV, or −17 for Ti 3d and Ta 5d. A shell may have gaps between its marks, so its centre is a mean and needn't be a level. Weight in a distant band can pull a mark far out, and the centre too.", "Densities of states are of both spins, and are converged to about 5%, except beside narrow peaks and in dips. Those at the Fermi level are averaged over about 0.1 eV, so beside a steep edge they take in its tail.", "The rest of the states lies in shells that aren't named, such as most elements' outer s, or in no orbital, as between the atoms. Most metals' empty p shells aren't projected on, so their neighbours' counts and shares take in part of that weight.", "These states are calculated without spin–orbit coupling, which would split Ta 5d."], "values": {"filled_shells": {"Ti 3d": {"electrons_per_atom": 2.8, "centre_eV": -2.39, "lower_mark_eV": -4.7, "upper_mark_eV": -0.4}, "Ta 5d": {"electrons_per_atom": 4.1, "centre_eV": -1.84, "lower_mark_eV": -3.7, "upper_mark_eV": -0.5}, "Rh 4d": {"electrons_per_atom": 8.3, "centre_eV": -3.58, "lower_mark_eV": -4.9, "upper_mark_eV": -1.9}}, "states_at_the_fermi_level_per_eV_per_atom": 0.97, "mean_states_per_eV_per_atom_in_ranges_from_the_fermi_level": {"−1.5 to 0 eV": 0.69, "−0.3 to 0 eV": 0.77, "0 to 0.3 eV": 1.15, "0 to 1.5 eV": 1.48}, "shares_at_the_fermi_level_percent": {"Ti 3d": 55, "Rh 4d": 23, "Ta 5d": 12, "the rest": 10}, "states_at_the_fermi_level_per_eV_per_atom_of_its_element": {"Ti 3d": 1.06, "Ta 5d": 0.95, "Rh 4d": 0.59}}, "structure": {"cell": {"a": 3.123, "c": 12.603}, "sites": [["Ti", "2g", 0, 0, 0.1365], ["Ti", "2g", 0, 0, 0.3797], ["Ta", "1c", 0.5, 0.5, 0], ["Rh", "1d", 0.5, 0.5, 0.5], ["Rh", "2h", 0.5, 0.5, 0.2627]], "relaxed_in": "r²SCAN", "starting_structure": "a calculated one from the Alexandria database"}, "ground_state": {"method": "r²SCAN", "program": "our DFT code", "energy_above_hull_meV_per_atom": 42, "magnetic_order": "none"}, "notes_on_the_results": {"notes": ["Within 1.5 eV of the Fermi level the density of states, per eV and atom and averaged over about 0.1 eV, is highest (1.87) at +1.05 eV. It stays above half of that from −0.03 to +1.48 eV. Within 1.5 eV of the Fermi level it is lowest (0.57) at −1.10 eV."]}, "run_times": {"this_property": ["Our DFT code, r²SCAN single point with density of states (8 atoms, 363 k-points, 2,646-point k-mesh for the density of states): 13 s on 16 vCPUs (AMD EPYC)."]}}